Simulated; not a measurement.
{"formula": "Cu2Ag7", "space_group": "I4/mmm", "property": "optical response and colour of a metal", "method": {"name": "r²SCAN", "program": "dft", "known_error": "In our tests on 21 metals, its reflectance near 633 nm missed the measured one by 4 percentage points in the median, but by 19 to 28 in copper, TiN and AuAl₂, and in an earlier test by 38 in VN."}, "notes": ["The spectrum is that of independent particles, without local fields or spin–orbit coupling. The free electrons' damping isn't calculated, but taken as 0.1 eV. The transitions between bands are smeared by 0.1 eV, and their lifetimes, which would smooth peaks and dips, are left out.", "A reflectance is a flat surface's at normal incidence, and the colour is that of its mirror reflection in daylight. They and ε are means over polarisations. The film is free-standing and has that mean ε, and the sunlight is AM1.5G. The sphere is far smaller than the wavelength, and a value for a range is a mean over photon energy.", "r²SCAN puts the filled d bands of Cu and Ag too high, so any transitions from them begin too low, in a true metal by some tenths of an eV.", "The lowest plasmon is taken as the first energy at which ε₁ rises through zero with an ε₂ under 2, or under 5 if that zero is sharp.", "The remaining notes are on the crystal's structure and ground state.", "Another structure of this formula, one from OQMD in space group I4/mmm too but with its atoms arranged differently, lies 22 meV per atom below the crystal."], "values": {"unscreened_plasma_energy_of_free_electrons_eV": 8.82, "least_unscreened_plasma_energy_over_polarisations_eV": 8.67, "polarisation_of_plasmon_and_onset": "none, as they are those of the mean ε", "lowest_plasmon_eV": null, "interband_onset_eV": null, "reflectance_percent": {"450 nm": 69, "550 nm": 86, "633 nm": 94, "650 nm": 95}, "permittivity_at_633_nm": {"ε1": -15, "ε2": 1.9}, "interband_ε2": {"0.5 eV": 13, "0.75 eV": 4.7, "1 eV": 1.6, "1.25 eV": 0.75, "1.5 eV": 0.47, "2 eV": 1.1, "3 eV": 2.7, "5 eV": 4.0}, "plasmonic_quality_−ε1/ε2_at_633_nm": 7.9, "colour_CIELAB": {"L*": 94, "a*": 1, "b*": 13, "C*": 13}, "sunlight_absorbed_by_an_opaque_piece_percent": 12, "daylight_through_a_10_nm_film_percent": 56, "width_of_hyperbolic_range_eV": 0.0, "absorption_of_a_small_sphere_in_water_um2_per_um3": {"400 to 700 nm": 41, "700 to 1350 nm": 0.45}, "mean_interband_ε2_from_800_to_2500_nm": 3.3}, "structure": {"cell": {"a": 2.895, "c": 34.324}, "sites": [["Cu", "4e", 0, 0, 0.4497], ["Ag", "2a", 0, 0, 0], ["Ag", "4e", 0, 0, 0.1005], ["Ag", "4e", 0, 0, 0.2201], ["Ag", "4e", 0, 0, 0.3396]], "relaxed_in": "r²SCAN", "starting_structure": "a calculated one from the Open Quantum Materials Database"}, "ground_state": {"method": "r²SCAN", "program": "dft", "energy_above_hull_meV_per_atom": 58, "magnetic_order": "none"}, "notes_on_the_results": {"notes": ["The free electrons' plasma energy is 8.82 eV (8.9 across c and 8.7 along c). The mean ε₁ first rises through zero at 3.68 eV, but with an ε₂ of 4.1 that is too damped to count as a plasmon. With such a loss a zero counts only if its width is under a fifth of its energy, and this one's width is 2.50 eV. The mean ε has no plasmon up to 24 eV.", "Up to 8 eV, the mean ε₂ of the transitions between bands has a local peak of 5.7 at 4.1 eV. It is already over 1 at 0.3 eV, the lowest energy that is looked at, so no onset is given. But it falls under 1 higher up. Counting only energies below 5 eV, it stays there longest from 1.15 eV, and that stretch ends at 1.98 eV.", "Between 0.5 and 5 eV, a small sphere of it in water absorbs with its most prominent peak at 3.08 eV, where its cross-section for each volume is 110 μm² per μm³ and ε is −3.3 + 2.8i for the polarisation that absorbs most. The sphere's plasmon needs ε₁ near −3.5 and a small ε₂.", "From 3.87 eV to 3.98 eV, ε₁ is negative for one polarisation and positive for another, and that is the widest of several such stretches. But to count as hyperbolic it has to be larger in size than ε₂ in both, and no such range is 0.05 eV wide. Within that stretch it comes nearest at 3.93 eV, where ε is 0.20 + 5.4i across c and −0.21 + 5.6i along c."]}, "run_times": {"this_property": ["r²SCAN single point with independent-particle optics (9 atoms, 484 k-points, 242-point k-mesh for the optics, 134 bands, k·p interpolation between the k-points): 3.0 min on 4 vCPUs (Intel Xeon)."]}}